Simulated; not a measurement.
{"formula": "LiZnN", "space_group": "F-43m", "property": "relaxed structure and ground state", "method": {"name": "PBE", "program": "VASP 6.6.1", "in_general": "The crystal is relaxed with density functional theory in VASP, a plane-wave PAW code, using PBE, a GGA functional, with spin. DFT starts from a learned potential's guess (PET-MAD or PET-OMat) where that lies near the starting structure, and from the starting structure too where the guess goes far. A few collinear magnetic orders are tried wherever a moment survives, and the relaxation keeps the starting symmetry unless such an order lowers it. All this is at 0 K, for perfectly ordered crystals, without zero-point energy, spin–orbit coupling, a Hubbard U or long-range dispersion forces. VASP gives the energies, forces and stresses, and our own optimiser moves the atoms and the cell, with the stress corrected for the finite cutoff."}, "values": {"volume_Å3_per_atom": 9.93, "density_g_per_cm3": 4.81, "formation_energy_eV_per_atom": -0.262, "band_gap_eV": 0.54, "least_direct_gap_eV": 0.54, "magnetic_order": "none"}, "structure": {"cell": {"a": 4.921}, "sites": [["Li", "4a", 0, 0, 0], ["Zn", "4b", 0.5, 0.5, 0.5], ["N", "4c", 0.25, 0.25, 0.25]], "relaxed_in": "PBE", "starting_structure": "a measured one from the Crystallography Open Database", "before_relaxation": {"space_group": "F-43m", "cell": {"a": 4.877}, "sites": [["Li", "4a", 0, 0, 0], ["Zn", "4b", 0.5, 0.5, 0.5], ["N", "4c", 0.25, 0.25, 0.25]]}}, "measured": ["Measured at an unlisted temperature: a = 4.877 Å (Juza and Hund, Naturwissenschaften 33, 121, 1946; COD 1528616). Cells that old were often given in kX units, and so may be 0.2% too short. The relaxed volume is 2.7% larger."], "notes_on_the_results": {"notes": ["Relaxed LiZnN: space group F-43m, 3 atoms in the primitive cell, 9.93 Å³ per atom, 4.81 g/cm³", "Neighbours: Li has 4 N at 2.13 Å and 6 Zn at 2.46 Å [LiN₄ tetrahedron]. Zn has 4 N at 2.13 Å and 6 Li at 2.46 Å [ZnN₄ tetrahedron]. N has 4 Li at 2.13 Å and 4 Zn at 2.13 Å [NLi₄Zn₄ cube]. The shortest Li–Li distance is 3.48 Å and Zn–Zn 3.48 Å.", "Formation energy: −0.262 eV per atom, from bcc Li (space group Im-3m), hcp Zn (space group P6_3/mmc) and N₂ molecules.", "Magnetism: no moments survive from a start with parallel spins.", "Band gap (PBE): 0.54 eV, direct, at Γ."]}, "run_times": {"this_calculation": ["VASP, PBE single point, 3 runs (3 atoms): from 3 s (864 k-points) to 12 s (9×9×9 k-mesh) on 16 vCPUs, summing to 21 s.", "The learned potential PET-OMat, finite-difference Hessian to precondition DFT's relaxation (3 atoms): 9 s on 4 vCPUs (Intel Xeon).", "VASP, PBE relaxation (3 atoms, 7×7×7 k-mesh, 2 steps): 6 s on 16 vCPUs (AMD EPYC).", "VASP, PBE single point with band energies (3 atoms, 9×9×9 k-mesh, bands at 134 k-points): 16 s on 16 vCPUs (AMD EPYC).", "Together these used 12 vCPU-minutes."]}}